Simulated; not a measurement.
{"material": "amorphous Si₅₆Ca₄₄ oxide", "family": "silicate glasses and oxynitrides", "design": {"base": "Si", "second": "Ca", "second_percent": 44, "third": null, "third_percent": 0, "fourth": null, "fourth_percent": 0, "nitrogen": 0}, "nominal_atomic_percent": {"Ca": 17.19, "O": 60.94, "Si": 21.88}, "method": "One cell of this glass, which learned potentials quenched from the melt and DFT then relaxed. One cell's values scatter about the glass's. Springs kept the hot anions from pairing. So fast a quench leaves more disorder than a real glass has, and the composition may really crystallise or unmix. VASP then calculated the cells in r²SCAN+rVV10 at one k-point, without spin. A cell counts as relaxed if no force is over 0.15 eV/Å. A learned potential proposes how the ions follow a strain or a field, and directions in which it slides are pinned. That can leave one cell's modulus a fifth too high. The moduli are Voigt's averages, an upper bound. Neighbours are counted within 1.32 times the cation's usual distance to its three nearest anions, and their means are over the cations. The mean bond length averages each kind of bond's median. The formation energy is from the elements' crystals and molecules, whose runs had their own cutoff and k-meshes, with no correction. The electrons' responses are plain r²SCAN's. The spectrum is of independent electrons on a finer mesh, with the empty bands raised by HSE06's shift. Tauc's line is fitted where α is 30,000 to 200,000 per cm, and no gap is given where it ends well below the cells' lowest transitions. The index is at 633 nm, from ε∞ in a finite field, with that spectrum's dispersion.", "check_against_measurements": {"summary": "Against measurements on dense films and bulk glasses of oxides and oxynitrides, this method's mean error, and its root-mean-square error in a change, were: density 1% low and 5% (45 cases); Young's modulus 18% low and 21% (29 cases); index 1% high and 3% (34 cases); dielectric constant κ 3% low and 37% (76 cases); Tauc gap 13% low and 23% (31 cases, and 1 with no value). Over amorphous materials of all sorts, they were 1% high and 2% for 50 bond lengths, and 1% high and 13% for 53 coordination numbers. No formation energy or thermal conductivity was compared.", "properties": {"density": {"bar": "met", "least_change_taken_as_resolved": "12%"}, "Young's modulus": {"bar": "missed, with an error in a change of 21% (23% among films), against a bar of 11% and 64% for predicting no change", "least_change_taken_as_resolved": "26%"}, "refractive index": {"bar": "missed, with an error in a change of 4.1% among films, against a bar of 3.5% and 19% for predicting no change", "least_change_taken_as_resolved": "7%"}, "dielectric constant κ": {"bar": "missed, with an error in a change of 37% (45% among films), against a bar of 15% and 90% for predicting no change", "least_change_taken_as_resolved": "57%"}, "Tauc gap": {"bar": "missed, with an error in a change of 23%, against a bar of 9% and 39% for predicting no change", "least_change_taken_as_resolved": "26%"}, "mean bond length": {"bar": "missed, with an error in a change of 2.7% among films, against a bar of 2% and 22% for predicting no change", "least_change_taken_as_resolved": "4%"}, "mean coordination number": {"bar": "missed, with an error in a change of 13% (15% among films), against a bar of 10% and 69% for predicting no change", "least_change_taken_as_resolved": "17%"}}}, "atoms_in_the_cell": {"Ca": 18, "O": 62, "Si": 22}, "density_g_per_cm3": 2.666, "youngs_modulus_gpa": 77.976, "mean_coordination": 5.0, "mean_bond_length_angstrom": 2.047, "formation_energy_ev_per_atom": -3.172, "static_dielectric_constant": 7.83, "refractive_index": 1.603, "tauc_gap_ev": 6.298, "bulk_modulus_gpa": 56.705, "shear_modulus_gpa": 30.679, "electronic_dielectric_constant": 2.53, "hse06_gap_between_levels_at_gamma_ev": 5.384, "failures": [], "structure_from_the_learned_potential": {"cubic_cell_side_angstrom": 11.344, "positions_angstrom": {"Ca": [[8.014, 0.668, 8.541], [4.086, 6.201, 7.874], [6.09, 2.512, 2.81], [1.076, 6.351, 3.624], [9.443, 3.772, 11.194], [10.743, 2.837, 8.109], [0.772, 5.991, 9.238], [0.367, 9.944, 1.78], [2.855, 6.596, 0.785], [1.176, 1.273, 4.86], [6.232, 5.33, 4.97], [9.392, 7.943, 3.832], [3.745, 10.835, 3.161], [9.632, 3.832, 3.651], [9.53, 8.462, 10.547], [4.531, 9.637, 8.697], [4.702, 1.36, 10.823], [10.165, 9.152, 7.321]], "O": [[10.087, 0.018, 3.066], [3.073, 9.351, 1.682], [4.039, 10.636, 10.715], [2.829, 2.717, 9.943], [7.17, 3.739, 1.061], [4.67, 4.125, 8.653], [0.051, 8.266, 9.197], [8.721, 2.314, 7.092], [0.313, 10.348, 10.791], [2.595, 7.977, 4.508], [4.824, 4.042, 3.783], [9.889, 0.145, 0.523], [7.439, 3.201, 4.66], [10.543, 10.843, 5.691], [7.149, 8.342, 10.688], [4.535, 8.115, 11.169], [8.869, 4.769, 5.832], [10.213, 5.935, 2.783], [2.532, 7.605, 8.298], [5.045, 8.848, 4.193], [2.105, 10.561, 4.728], [0.263, 8.677, 3.763], [9.91, 7.198, 5.971], [6.144, 1.969, 9.021], [0.807, 6.923, 1.352], [6.7, 3.954, 7.11], [9.526, 1.795, 9.93], [2.948, 5.45, 10.203], [5.734, 0.374, 3.708], [0.615, 1.262, 9.983], [9.698, 2.497, 1.8], [3.987, 1.536, 1.612], [1.673, 0.52, 2.45], [3.638, 9.118, 6.55], [2.532, 4.679, 5.024], [4.651, 6.727, 5.744], [7.782, 0.679, 2.209], [0.329, 3.833, 10.133], [8.164, 0.344, 4.834], [6.044, 6.077, 0.296], [9.966, 6.075, 11.342], [0.106, 5.095, 5.519], [1.9, 10.065, 8.462], [0.982, 8.756, 6.339], [9.903, 8.261, 1.503], [10.407, 5.185, 7.92], [2.009, 5.101, 7.533], [8.507, 8.174, 8.504], [2.45, 2.793, 3.33], [1.15, 2.811, 6.494], [2.841, 5.336, 2.56], [4.825, 3.798, 11.181], [1.586, 2.614, 0.813], [6.671, 10.127, 8.736], [10.357, 1.98, 4.689], [7.015, 4.35, 9.816], [7.152, 7.096, 3.96], [6.079, 8.238, 1.812], [2.207, 8.675, 10.717], [7.463, 9.618, 3.482], [5.736, 7.709, 8.52], [9.846, 10.762, 9.135]], "Si": [[10.536, 6.74, 1.358], [7.233, 11.243, 3.585], [7.995, 3.378, 6.173], [1.073, 9.367, 9.769], [6.327, 4.511, 11.323], [9.399, 0.934, 1.85], [9.794, 0.476, 4.69], [7.042, 8.545, 8.953], [6.41, 8.365, 3.388], [3.704, 4.094, 9.99], [10.482, 0.417, 10.278], [1.389, 9.149, 4.777], [3.249, 4.229, 3.631], [10.137, 5.687, 6.43], [3.471, 9.367, 0.156], [4.043, 8.098, 5.264], [2.426, 1.837, 1.966], [6.031, 7.691, 0.301], [1.477, 4.358, 6.244], [1.265, 2.623, 10.57], [6.217, 3.51, 8.619], [2.195, 8.832, 7.394]]}}, "structure_relaxed_by_dft": {"cubic_cell_side_angstrom": 11.323, "positions_angstrom": {"Ca": [[8.005, 0.663, 8.52], [4.068, 6.189, 7.87], [6.076, 2.512, 2.799], [1.067, 6.328, 3.61], [9.438, 3.773, 11.169], [10.735, 2.826, 8.093], [0.761, 5.977, 9.226], [0.365, 9.914, 1.777], [2.844, 6.591, 0.791], [1.169, 1.275, 4.838], [6.239, 5.321, 4.966], [9.372, 7.935, 3.819], [3.734, 10.819, 3.145], [9.603, 3.832, 3.612], [9.503, 8.452, 10.526], [4.516, 9.655, 8.673], [4.732, 1.345, 10.809], [10.135, 9.135, 7.298]], "O": [[10.071, 0.015, 3.064], [3.051, 9.32, 1.687], [4.006, 10.624, 10.699], [2.833, 2.7, 9.93], [7.183, 3.742, 1.078], [4.674, 4.122, 8.644], [0.033, 8.249, 9.169], [8.727, 2.301, 7.073], [0.301, 10.325, 10.776], [2.58, 7.945, 4.502], [4.826, 4.035, 3.789], [9.852, 0.126, 0.515], [7.433, 3.177, 4.64], [10.551, 10.834, 5.679], [7.135, 8.327, 10.665], [4.519, 8.105, 11.14], [8.858, 4.758, 5.803], [10.181, 5.924, 2.769], [2.51, 7.581, 8.298], [5.03, 8.826, 4.184], [2.109, 10.536, 4.714], [0.255, 8.659, 3.752], [9.877, 7.195, 5.952], [6.158, 1.973, 9.027], [0.8, 6.906, 1.347], [6.709, 3.944, 7.1], [9.512, 1.789, 9.915], [2.947, 5.44, 10.195], [5.717, 0.375, 3.705], [0.621, 1.25, 9.982], [9.707, 2.489, 1.78], [3.985, 1.534, 1.598], [1.665, 0.517, 2.433], [3.627, 9.087, 6.54], [2.528, 4.676, 5.018], [4.645, 6.699, 5.739], [7.769, 0.683, 2.213], [0.332, 3.825, 10.111], [8.155, 0.336, 4.843], [6.027, 6.07, 0.311], [9.94, 6.068, 11.304], [0.115, 5.107, 5.508], [1.894, 10.042, 8.454], [0.972, 8.739, 6.329], [9.877, 8.25, 1.493], [10.385, 5.173, 7.901], [2.007, 5.086, 7.536], [8.482, 8.165, 8.473], [2.459, 2.781, 3.333], [1.128, 2.807, 6.477], [2.837, 5.324, 2.553], [4.834, 3.783, 11.17], [1.577, 2.637, 0.826], [6.652, 10.129, 8.749], [10.332, 1.994, 4.668], [7.019, 4.364, 9.806], [7.143, 7.073, 3.937], [6.061, 8.248, 1.805], [2.186, 8.649, 10.704], [7.455, 9.601, 3.489], [5.701, 7.718, 8.501], [9.836, 10.738, 9.102]], "Si": [[10.508, 6.728, 1.346], [7.22, 11.226, 3.59], [7.995, 3.363, 6.151], [1.058, 9.343, 9.752], [6.33, 4.51, 11.317], [9.386, 0.927, 1.842], [9.782, 0.483, 4.685], [7.018, 8.539, 8.936], [6.398, 8.352, 3.379], [3.707, 4.082, 9.982], [10.466, 0.406, 10.261], [1.381, 9.129, 4.768], [3.251, 4.223, 3.63], [10.116, 5.682, 6.409], [3.452, 9.346, 0.158], [4.033, 8.069, 5.254], [2.425, 1.838, 1.961], [6.014, 7.683, 0.301], [1.473, 4.357, 6.237], [1.27, 2.616, 10.557], [6.223, 3.514, 8.611], [2.185, 8.805, 7.386]]}}, "run_times": ["melt and quench on the learned potential PET-MAD-S 1.6 (with VASP's single points, to correct its pressure), 6 runs (100 to 102 atoms): 4,630 to 7,564 s each on 4 vCPUs (AMD EPYC).", "r²SCAN+rVV10 relaxation in VASP, 6 runs (100 to 102 atoms): 299 to 1,142 s each on 16 vCPUs (AMD EPYC, Intel Xeon).", "r²SCAN response to a field in VASP, 4 runs (100 to 102 atoms): 1,218 to 2,420 s each on 16 vCPUs (AMD EPYC, Intel Xeon).", "r²SCAN response to a field in VASP (again, by damped steps, as the Born charges had missed their sum rule) (100 atoms): 3,008 s on 16 vCPUs (AMD EPYC).", "r²SCAN+rVV10 force constants in VASP, 4 runs (100 to 102 atoms): 552 to 771 s each on 16 vCPUs (AMD EPYC).", "r²SCAN+rVV10 elastic constants in VASP, 6 runs (100 to 102 atoms): 753 to 1,132 s each on 16 vCPUs (AMD EPYC, Intel Xeon).", "HSE06 levels in VASP, 4 runs (100 to 102 atoms): 181 to 348 s each on 16 vCPUs (AMD EPYC, Intel Xeon).", "r²SCAN optical spectrum in VASP, 4 runs (100 to 102 atoms): 513 to 734 s each on 16 vCPUs (AMD EPYC)."]}